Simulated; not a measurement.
{"formula": "Fe4Zn3", "space_group": "I4/mmm", "property": "plasma frequency and Fermi velocity", "method": {"name": "r²SCAN", "program": "The DFT code and BoltzTraP2 26.3.1", "known_error": "In our tests on 28 metals, its plasma frequencies missed the measured ones by 13% in the median and were mostly too high, most of all in the magnets Fe and FeSn, at 1.7 and 2.6 times the measured."}, "notes": ["BoltzTraP2 interpolated the bands from 306 irreducible k-points. The sums over the Fermi surface are at 300 K, without spin–orbit coupling. The plasma frequency is Drude's, unscreened. All electrons are taken to have one mean free path λ, which isn't calculated. Correlations that make electrons heavier are left out.", "These are the figures of the magnetic order that is given, and can change much with that order.", "The remaining notes are on the crystal's structure and ground state.", "r²SCAN puts the magnetic metals Cr, Fe and Co too low in energy beside many of their compounds, so one that has been made can seem unstable, most of all where that element is among its competing phases.", "r²SCAN can give a metal moments that are too large, or that the real one lacks, and can choose the wrong order."], "values": {"plasma_frequency_eV": 4.45, "rms_fermi_velocity_1e5_m_per_s": 4.17, "resistivity_times_mean_free_path_1e-16_ohm_m2": 11.5, "lowest_plasma_frequency_eV": 2.1, "highest_plasma_frequency_eV": 5.25, "resistivity_times_mean_free_path_along_best_axis_1e-16_ohm_m2": 8.38, "resistivity_times_mean_free_path_along_worst_axis_1e-16_ohm_m2": 46.1}, "structure": {"cell": {"a": 2.979, "c": 19.939}, "sites": [["Fe", "4e", 0, 0, 0.1356], ["Fe", "4e", 0, 0, 0.4248], ["Zn", "2a", 0, 0, 0], ["Zn", "4e", 0, 0, 0.2893]], "relaxed_in": "r²SCAN", "starting_structure": "a calculated one from the Alexandria database"}, "ground_state": {"method": "r²SCAN", "program": "dft", "energy_above_hull_meV_per_atom": 58, "magnetic_order": "antiferromagnetic"}, "notes_on_the_results": {"notes": ["The plasma frequency is 5.25 eV in the ab plane and 2.10 along c, with a root mean square of 4.45. On their own k-mesh, these sums have 0.55 states per eV and atom at the Fermi level.", "The resistivity times λ is 8.38 × 10⁻¹⁶ Ω m² in the ab plane and 46.1 along c, with a harmonic mean of 11.5."]}, "run_times": {"this_property": ["r²SCAN single point with band energies, 5 runs (14 atoms, 576 k-points, spin-polarised): from 19 s (bands at 306 k-points) to 45 s (bands at 135 k-points) on 16 vCPUs, summing to 2.7 min.", "BoltzTraP2, band interpolation and Boltzmann transport, 3 runs (14 atoms, 20 bands): from 10 s (306 irreducible k-points) to 11 s (135 irreducible k-points) on 4 vCPUs (AMD EPYC), summing to 32 s.", "Together these used 45 vCPU-minutes."]}}